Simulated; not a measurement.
{"material": "Ca(111) on ZrC(110) (rock salt structure)", "family": "metal films on conducting carbides and nitrides", "design": {"metal": "Ca(111)", "substrate": "ZrC(110)"}, "interface": "Ca(111) on ZrC(110) (rock salt structure)", "metal_structure": "fcc", "model": "A clean film on a clean face, at 0 K. It is strained to a common cell with at least six of its atoms to a layer, and never to a smaller one or a multiple of that, even where the two lattices match, so it usually meets the face at many different sites. The work of adhesion is the work to part them, or twice the metal's surface energy if that is less. The contact angle follows from it by the Young–Dupré equation.", "method": "r²SCAN+rVV10 with PAW, in the DFT code. The learned potential PET-MAD searched for the face's reconstruction and the film's placing, and DFT relaxed the lowest that it found, with the ceramic's lower half held and the film's outer layers rigid. There is no dipole correction. The film was laid on two reconstructions. The first is from a search of the face's smallest cell, and the second is the lowest that fits this cell from further searches, of larger cells too. The work is counted from the more stable interface, which is the first, to the lower of the two bare slabs and of the two free films. The structures, the distances and the work before the sides relax are that interface's. The ceramic's surface energy is that of the lowest reconstruction that PET-MAD found in short searches of the face's smallest cell and of larger ones, by r²SCAN+rVV10, with its own PAW datasets and a smooth cutoff centred on 390 eV. It was relaxed on the slab's top, and the underside's share was taken off, so that the value is for a slab with it on both faces. A longer search might lower it. Each material's crystal, the ceramic's surface energy and the metal's were calculated once beforehand, and aren't among this design's timed runs. The crystals are from the DFT code, and a surface energy whose method isn't given above is from the DFT code.", "check_against_measurements": {"summary": "The work of adhesion was compared with published wetting, mostly read at second hand (Samsonov 1980, Xiao 1996, Nicholas 1998, Frage 2002, and others). Nearly all is of liquid drops, whose works were divided by 0.78, the median ratio of the liquids' measured tensions to the calculated surface energies. Only six pairs on these crystals were scored, too few for a verdict. Changes between Ag, Cu, Co and Ni on TiN were 0.89 J/m² off, against 1.68 for predicting none. The one change of substrate was 2.7 J/m² off, against a single doubtful angle for Co on ZrN, so the least change is supported only for a change of metal. On TiN and TiC, Ag, Cu, Co and Sn came out 0.5 to 1.2 J/m² too high. Pairs that reacted in the laboratory or were disputed were left out, though some are allowed here, such as Co on TiC. The angle was not scored, and the height is unchecked. Those six are all on the rock salt structure. Two that were found later, Cu on Mo₂C and Ag on Ti₂SnC, were missed by 0.1 and 0.2 J/m². The second was calculated to wet fully, so its value is just twice silver's surface energy. The other structures are unchecked, as are films of Sb, Bi and compounds.", "properties": {"work of adhesion": {"bar": "missed, with an error in a change of 1.30 J/m² where at most 0.45 was allowed, on 4 independent changes where 8 were needed", "least_change_taken_as_resolved": "1.5 J/m²"}}}, "caution": "Some of these results are doubtful; see the notes after them.", "work_of_adhesion_J_per_m2": 1.12, "work_to_part_J_per_m2": 2.39, "work_to_part_before_sides_relax_J_per_m2": 3.63, "work_to_part_by_PET_MAD_J_per_m2": null, "given_back_as_sides_relax_J_per_m2": null, "contact_angle_degrees": 0, "metal_surface_energy_J_per_m2": 0.56, "ceramic_surface_energy_mean_of_both_faces_J_per_m2": 3.29, "first_layer_above_highest_ceramic_atom_angstrom": 1.99, "first_layer_to_nearest_ceramic_atom": {"Ca–Zr": {"least_angstrom": 3.36, "mean_angstrom": 3.42, "film_atoms": 7, "film_atoms_near_the_least": 7, "near_means_within_angstrom": 0.35}, "Ca–C": {"least_angstrom": 2.44, "mean_angstrom": 2.67, "film_atoms": 7, "film_atoms_near_the_least": 6, "near_means_within_angstrom": 0.35}}, "in_the_top_angstrom_of_a_cell_of_the_bare_face": "1 C and 1 Zr, for the reconstruction under the film", "area_angstrom2": 93.8, "film_principal_strains": [0.0275, -0.0212], "angle_as_laid_between_film_shortest_in_plane_bond_and_face_shortest_repeat_degrees": 31.2, "k_mesh": [4, 2, 1], "structure_relaxed_by_PET_MAD": {"cell_angstrom": [[-6.651, 0.0, 0.0], [-3.326, -14.109, 0.0], [0.0, 0.0, 29.485]], "elements": ["Zr", "Zr", "Zr", "Zr", "Zr", "Zr", "C", "C", "C", "C", "C", "C", "Zr", "Zr", "Zr", "Zr", "Zr", "Zr", "C", "C", "C", "C", "C", "C", "Zr", "Zr", "Zr", "Zr", "Zr", "Zr", "C", "C", "C", "C", "C", "C", "Zr", "Zr", "Zr", "Zr", "Zr", "Zr", "C", "C", "C", "C", "C", "C", "Zr", "Zr", "Zr", "Zr", "Zr", "Zr", "C", "C", "C", "C", "C", "C", "Ca", "Ca", "Ca", "Ca", "Ca", "Ca", "Ca", "Ca", "Ca", "Ca", "Ca", "Ca", "Ca", "Ca", "Ca", "Ca", "Ca", "Ca", "Ca", "Ca", "Ca", "Ca", "Ca", "Ca", "Ca", "Ca", "Ca", "Ca"], "positions_angstrom": [[-4.986, -7.053, 5.546], [-4.986, -2.35, 5.546], [-8.311, -7.053, 5.546], [-1.66, -2.35, 5.546], [-4.986, -11.756, 5.546], [-8.311, -11.756, 5.546], [-4.989, -9.406, 5.5], [-4.989, -4.703, 5.5], [-8.315, -9.406, 5.5], [-1.664, -4.703, 5.5], [-1.664, -0.0, 5.5], [-4.989, -0.0, 5.5], [-6.65, -9.405, 7.051], [-6.65, -4.702, 7.051], [-3.324, -9.405, 7.051], [-3.324, -4.702, 7.051], [-6.65, -14.108, 7.051], [-9.976, -14.108, 7.051], [-6.65, -7.053, 7.003], [-6.65, -2.35, 7.003], [-3.324, -7.053, 7.003], [-3.324, -2.35, 7.003], [-6.65, -11.756, 7.003], [-3.324, -11.756, 7.003], [-4.988, -7.054, 8.739], [-4.988, -2.352, 8.739], [-1.663, -7.054, 8.739], [-1.663, -2.352, 8.739], [-4.988, -11.758, 8.739], [-8.314, -11.758, 8.739], [-4.988, -9.406, 8.739], [-4.988, -4.703, 8.739], [-8.314, -9.406, 8.739], [-1.663, -4.703, 8.739], [-1.663, 0.0, 8.739], [-4.988, 0.0, 8.739], [-6.654, -9.407, 10.414], [-6.649, -4.703, 10.441], [-3.328, -9.408, 10.414], [-3.333, -4.704, 10.441], [-6.658, -14.11, 10.441], [-9.975, -14.111, 10.441], [-6.655, -7.061, 10.432], [-6.64, -2.354, 10.47], [-3.323, -7.062, 10.433], [-3.338, -2.354, 10.469], [-6.649, -11.756, 10.433], [-3.328, -11.757, 10.433], [-4.991, -7.08, 11.89], [-4.991, -2.353, 11.983], [-8.315, -7.077, 11.899], [-1.665, -2.353, 11.93], [-4.989, -11.737, 11.898], [-8.315, -11.735, 11.892], [-4.99, -9.415, 12.105], [-4.99, -4.742, 12.105], [-8.316, -9.402, 12.106], [-1.666, -4.71, 12.159], [-4.992, -14.104, 12.158], [-8.316, -14.075, 12.105], [-9.94, -13.855, 13.951], [-13.346, -13.83, 13.951], [-9.981, -9.408, 13.957], [-9.939, -19.064, 13.951], [-11.678, -16.462, 15.249], [-16.631, -23.508, 13.956], [-13.347, -19.09, 13.95], [-11.651, -14.298, 17.86], [-8.34, -12.34, 17.383], [-11.671, -10.451, 17.538], [-11.654, -18.647, 17.856], [-14.985, -16.474, 17.257], [-11.669, -22.499, 17.553], [-14.99, -20.605, 17.368], [-14.027, -14.461, 20.781], [-10.702, -12.445, 20.781], [-7.376, -10.43, 20.781], [-14.027, -18.492, 20.781], [-10.702, -16.476, 20.781], [-14.027, -22.523, 20.781], [-10.702, -20.508, 20.781], [-9.593, -14.461, 23.985], [-12.919, -12.445, 23.985], [-9.593, -10.43, 23.985], [-9.593, -18.492, 23.985], [-12.919, -16.476, 23.985], [-16.244, -22.523, 23.985], [-12.919, -20.508, 23.985]]}, "structure_relaxed_by_DFT": {"cell_angstrom": [[-6.651, 0.0, 0.0], [-3.326, -14.109, 0.0], [0.0, 0.0, 29.485]], "elements": ["Zr", "Zr", "Zr", "Zr", "Zr", "Zr", "C", "C", "C", "C", "C", "C", "Zr", "Zr", "Zr", "Zr", "Zr", "Zr", "C", "C", "C", "C", "C", "C", "Zr", "Zr", "Zr", "Zr", "Zr", "Zr", "C", "C", "C", "C", "C", "C", "Zr", "Zr", "Zr", "Zr", "Zr", "Zr", "C", "C", "C", "C", "C", "C", "Zr", "Zr", "Zr", "Zr", "Zr", "Zr", "C", "C", "C", "C", "C", "C", "Ca", "Ca", "Ca", "Ca", "Ca", "Ca", "Ca", "Ca", "Ca", "Ca", "Ca", "Ca", "Ca", "Ca", "Ca", "Ca", "Ca", "Ca", "Ca", "Ca", "Ca", "Ca", "Ca", "Ca", "Ca", "Ca", "Ca", "Ca"], "positions_angstrom": [[-4.986, -7.053, 5.546], [-4.986, -2.35, 5.546], [-8.311, -7.053, 5.546], [-1.66, -2.35, 5.546], [-4.986, -11.756, 5.546], [-8.311, -11.756, 5.546], [-4.989, -9.406, 5.5], [-4.989, -4.703, 5.5], [-8.315, -9.406, 5.5], [-1.664, -4.703, 5.5], [-1.664, -0.0, 5.5], [-4.989, -0.0, 5.5], [-6.65, -9.405, 7.051], [-6.65, -4.702, 7.051], [-3.324, -9.405, 7.051], [-3.324, -4.702, 7.051], [-6.65, -14.108, 7.051], [-9.976, -14.108, 7.051], [-6.65, -7.053, 7.003], [-6.65, -2.35, 7.003], [-3.324, -7.053, 7.003], [-3.324, -2.35, 7.003], [-6.65, -11.756, 7.003], [-3.324, -11.756, 7.003], [-4.988, -7.054, 8.739], [-4.988, -2.352, 8.739], [-1.663, -7.054, 8.739], [-1.663, -2.352, 8.739], [-4.988, -11.758, 8.739], [-8.314, -11.758, 8.739], [-4.988, -9.406, 8.739], [-4.988, -4.703, 8.739], [-8.314, -9.406, 8.739], [-1.663, -4.703, 8.739], [-1.663, 0.0, 8.739], [-4.988, 0.0, 8.739], [-6.651, -9.406, 10.382], [-6.645, -4.7, 10.399], [-3.325, -9.405, 10.383], [-3.331, -4.701, 10.4], [-6.656, -14.11, 10.399], [-9.971, -14.111, 10.399], [-6.652, -7.06, 10.43], [-6.641, -2.351, 10.464], [-3.326, -7.059, 10.429], [-3.333, -2.351, 10.46], [-6.651, -11.752, 10.429], [-3.326, -11.751, 10.43], [-4.99, -7.074, 11.901], [-4.981, -2.351, 11.978], [-8.313, -7.07, 11.902], [-1.665, -2.351, 11.936], [-4.987, -11.741, 11.902], [-8.315, -11.737, 11.9], [-4.989, -9.418, 12.113], [-4.988, -4.733, 12.105], [-8.315, -9.393, 12.113], [-1.661, -4.721, 12.132], [-4.986, -14.09, 12.132], [-8.312, -14.078, 12.106], [-9.945, -13.937, 13.92], [-13.333, -13.885, 13.912], [-9.979, -9.399, 13.927], [-9.946, -18.986, 13.918], [-11.784, -16.464, 15.35], [-16.63, -23.523, 13.927], [-13.335, -19.037, 13.911], [-11.668, -14.238, 17.813], [-8.336, -12.33, 17.215], [-11.659, -10.461, 17.426], [-11.669, -18.706, 17.806], [-15.05, -16.471, 17.137], [-11.661, -22.488, 17.434], [-14.985, -20.616, 17.207], [-14.028, -14.458, 20.681], [-10.702, -12.442, 20.681], [-7.377, -10.427, 20.681], [-14.028, -18.489, 20.681], [-10.702, -16.474, 20.681], [-14.028, -22.52, 20.681], [-10.702, -20.505, 20.681], [-9.594, -14.458, 23.884], [-12.919, -12.442, 23.884], [-9.594, -10.427, 23.884], [-9.594, -18.489, 23.884], [-12.919, -16.474, 23.884], [-16.245, -22.52, 23.884], [-12.919, -20.505, 23.884]]}, "work_of_adhesion_is_capped": "The calculated work to part is larger than the metal's own work of cohesion, so the work of adhesion is the latter. The work to part is the interface's, and a margin of under about 0.1 J/m² doesn't settle which would break first.", "notes_on_the_results": {"warnings": ["The first layer's atoms have moved sideways against one another by 1.1 Å in rms, so that layer has turned or rearranged under the rest of the film, and the results are for that structure.", "The film lies on a reconstruction that, when bare, is 0.44 J/m² above the other. The work to part assumes that the face has time to rebuild as it's bared, and would be 2.84 J/m² if it hadn't. A film that is laid cold may stay on the lower reconstruction, where it takes 1.92 J/m² to part.", "The face's reconstructions come from short searches, so the film or the bare face may prefer yet another."], "why_null": "work_to_part_by_PET_MAD_J_per_m2 and given_back_as_sides_relax_J_per_m2 weren't calculated for the slabs that give the work to part."}, "run_times": ["search of a film's placings with PET-MAD (88 atoms): 76 s on 16 vCPUs (AMD EPYC).", "r²SCAN+rVV10 relaxation of a slab, 5 runs (28 to 88 atoms): 37 to 438 s each on 16 vCPUs (AMD EPYC, Intel Xeon).", "r²SCAN+rVV10 single point of a bare slab, 2 runs (60 atoms): 17 to 19 s each on 16 vCPUs (AMD EPYC).", "r²SCAN+rVV10 single point of a bare film in the DFT code, 2 runs (28 atoms): 14 to 32 s each on 16 vCPUs (AMD EPYC, Intel Xeon).", "r²SCAN+rVV10 single point of a joined cell, 2 runs (88 atoms): 34 to 37 s each on 16 vCPUs (AMD EPYC, Intel Xeon).", "search of a film's placings with PET-MAD (88 atoms): 66 s on 16 vCPUs (Intel Xeon).", "r²SCAN+rVV10 relaxation of a joined cell (88 atoms): 82 s on 16 vCPUs (AMD EPYC).", "r²SCAN+rVV10 relaxation of a bare slab, 2 runs (60 atoms): 83 to 428 s each on 16 vCPUs (Intel Xeon).", "r²SCAN+rVV10 relaxation of a bare film in the DFT code, 2 runs (28 atoms): 41 to 179 s each on 16 vCPUs (AMD EPYC, Intel Xeon)."]}